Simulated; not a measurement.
{"formula": "NaY2SbO6", "space_group": "R3", "property": "refractive index and optical absorption", "method": {"name": "r²SCAN by independent particles, moved to HSE06's gap, without excitons, local fields, phonons or spin–orbit coupling", "program": "dft", "known_error": "In our tests on 54 crystals with direct gaps over 1.2 eV, it missed the refractive index measured below the gap by 3% on average, while Abbe numbers were about a quarter too high, and absorption near the edge was often only half the measured."}, "notes": ["If p, d or f levels of Sb form a band edge, spin–orbit coupling mixes them, which can brighten a weak or forbidden transition, though not one that parity forbids, and can shrink the spread between polarisations.", "The remaining notes are on the crystal's structure and ground state.", "The gap in r²SCAN is typically 20 to 30% too narrow, by our tests."], "values": {"refractive_index_at_long_wavelengths": 1.83, "electronic_permittivity": 3.36, "refractive_index_at_589_nm": 1.86, "refractive_index_at_589_nm_by_polarisation": {"across c": 1.87, "along c": 1.84}, "birefringence_at_long_wavelengths": 0.032, "birefringence_at_589_nm": 0.033, "abbe_number": 45, "onset_of_direct_absorption_at_1_per_μm_eV": 5.47, "onset_above_band_gap_eV": 0.31, "onset_of_direct_absorption_at_10_per_μm_eV": 6.01, "direct_absorption_at_589_nm_per_μm": 0, "efficiency_of_an_ideal_solar_cell_0.5_μm_thick_by_direct_absorption_percent": 0.0}, "structure": {"cell": {"a": 5.632, "c": 14.843}, "sites": [["Na", "3a", 0, 0, 0], ["Y", "3a", 0, 0, 0.22], ["Y", "3a", 0, 0, 0.7257], ["Sb", "3a", 0, 0, 0.5181], ["O", "9b", 0.0441, 0.3471, 0.1178], ["O", "9b", 0.063, 0.6716, 0.2729]], "relaxed_in": "r²SCAN", "starting_structure": "a calculated one from the Alexandria database"}, "ground_state": {"method": "r²SCAN", "program": "dft", "energy_above_hull_meV_per_atom": 63, "magnetic_order": "none"}, "notes_on_the_results": {"notes": ["Every transition is moved up by 1.09 eV, which makes the least direct gap 5.41 eV, as in HSE06. The band gap in HSE06 is 5.16 eV, and without phonons nothing is absorbed between the two.", "The transition across r²SCAN's least direct gap, at Γ, is weak: its Kane energy 2|p|²/m is 0.14 eV, as a mean over polarisations (0.00 across c and 0.43 along c). The first transition at that point whose mean Kane energy is 1 eV or more lies 0.04 eV higher.", "Some polarisation reaches 1 per μm at 5.46 eV, and at 5.59 eV all of them do, a spread of 0.13 eV. By axis, it is first reached at 5.46 eV across c and 5.59 eV along c.", "Up to 12 eV, the mean ε₂, smoothed by 0.1 eV, has peaks of 1.8 at 6.5 eV, 4.5 at 8.9 eV and 6.9 at 10.2 eV.", "The onsets share the error of HSE06's gap. In our tests on crystals other than halides to which it gave 4 to 6 eV, HSE06 missed 14 measured band gaps by 0.4 eV on average, nearly always too narrow, and 28 edges of absorption by as much, either way."]}, "run_times": {"this_property": ["HSE06 single point with band energies (10 atoms, 50 k-points, bands at 4 k-points): 19 s on 16 vCPUs (Intel Xeon).", "r²SCAN single point with independent-particle optics (10 atoms, 5×5×5 k-mesh, 81 bands, k·p interpolation between the k-points): 29 s on 4 vCPUs (Intel Xeon).", "r²SCAN single point with independent-particle optics (10 atoms, 5×5×5 k-mesh, 1 k-point for the optics, 28 empty bands): 19 s on 4 vCPUs (Intel Xeon).", "Together these used 8.3 vCPU-minutes."]}}